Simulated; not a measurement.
{"formula": "NbVSn", "space_group": "I4mm", "property": "Mössbauer parameters", "of": {"nucleus": "119Sn"}, "method": {"name": "r²SCAN", "program": "dft", "known_error": "In our tests its isomer shifts missed 27 measured ones by 0.12 mm/s on average, and its splittings were typically a quarter off, and too large for tin(II)."}, "notes": ["The parameters are for atoms at rest. Velocities are for the γ ray of 23.87 keV. The splitting has the sign of eQVzz, for the excited level's tabulated quadrupole moment Q of −132 mb (Stone, IAEA, INDC(NDS)-0833, 2021).", "The hyperfine field rests on the calculated magnetic order, leaves out its orbital and dipolar parts, and isn't given as a value. At Sb in Pd₂MnSb it was 15% too large (Phys. Rev. C 13, OSTI 7362589).", "The isomer shift is against CaSnO₃ or SnO₂, from the density at the nucleus by a straight line that is fitted to the measured shifts of 27 sites. How well it ranks similar crystals hasn't been tested.", "Spin–orbit coupling is left out, which can move the gradients at and beside Sn. In our tests it moved some heavy elements' by next to nothing, and Bi's in Bi₂Se₃ by over half.", "The gradients are those of the magnetic state, whose order, uneven filling of the orbitals or slight distortion can give a site a gradient or an asymmetry that the structure's symmetry forbids."], "caution": "The crystal's structure or ground state is in some doubt; see the notes after the results.", "values": {"sites": {"Sn": {"isomer_shift_mm_per_s": 1.58, "quadrupole_splitting_mm_per_s": 0.88, "Vzz_1e21_V_per_m2": -10.6, "asymmetry": 0, "Vzz_axis": "along c (along its bonds to Nb and V)", "contact_hyperfine_field_T": null}}}, "structure": {"cell": {"a": 3.417, "c": 9.026}, "sites": [["Nb", "2a", 0, 0, 0], ["V", "2a", 0, 0, 0.3567], ["Sn", "2a", 0, 0, 0.6828]], "relaxed_in": "r²SCAN", "starting_structure": "a calculated one from the Alexandria database"}, "ground_state": {"method": "r²SCAN", "program": "dft", "energy_above_hull_meV_per_atom": 87, "magnetic_order": "ferromagnetic", "kind_of_order_is_decided_in_this_method": false}, "notes_on_the_results": {"notes": ["At Sn the calculation gives a contact hyperfine field of −9.9 T, counted as positive along the crystal's net spin moment.", "By Löwdin's projections, Sn's valence shell holds 1.29 s and 2.95 p electrons, of which the p orbital along the axis of Vzz holds 1.06 electrons, and the two across it 0.94 each on average. These counts move charge from anions to cations, so they compare only between sites with like neighbours, and to about 0.03 electron. In our tests an imbalance of under 0.2 electron followed the gradient poorly. In a few test crystals an s electron was worth about +3.6 mm/s of shift, and a p electron −0.4.", "The remaining notes are on the crystal's structure and ground state.", "The magnetic order is undecided, since the lowest states are too close to rank with confidence. DFT often gives a metal weak moments that the real one lacks, so this one's may not be real."]}, "run_times": {"this_property": ["r²SCAN single point with electric field gradients, 2 runs (3 atoms, spin-polarised): 44 s (7,776 k-points) and 1.9 min (19,773 k-points) on 16 vCPUs (AMD EPYC).", "r²SCAN single point (3 atoms, 4,000 k-points, spin-polarised): 93 s on 4 vCPUs (AMD EPYC).", "Together these used 49 vCPU-minutes."]}}